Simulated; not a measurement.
{"formula": "Na2NdBiS4", "space_group": "P2/m", "property": "relaxed structure and formation energy", "method": {"name": "r²SCAN", "program": "Our DFT code, and our DFT code for spin–orbit coupling", "known_error": "On compounds of trivalent lanthanides with 4f in the core in our tests, it missed measured volumes by 1.5% and five formation enthalpies by 0.1 eV per atom on average. Its competing phases and elements may have used any of our builds. Put on one zero, their energies agreed within 0.13 meV per atom in nine of ten, but about one magnetic run in fifty ended in another state."}, "notes": ["A learned potential took the relaxation's first steps, and DFT finished it. No distortion of lower symmetry was looked for, except any that an order of spins or orbitals brings, so the crystal may be unstable against one.", "The values with spin–orbit coupling rest on a further run, with no atom moved. All the others leave it out. In our tests on four compounds of Pb, formation energies lay 0.12 eV per atom below measured enthalpies on average without the coupling, and 0.03 below with it.", "The hull is built from a list of measured and predicted phases of these elements, in the same method. Most of those were relaxed by a learned potential and then loosely by DFT, which in a few left the potential's cell as it was.", "A label such as Na1 counts that element's sites, in the structure's order.", "The formation energy is relative to bcc Na, double hcp Nd, rhombohedral Bi and orthorhombic S₈.", "Our list of phases has no other structure of this formula, so none was compared.", "Nd is calculated as trivalent, with its 4f electrons held in the core, so their moment and levels are left out. Its PAW file is pslibrary's, regenerated with an added f projector that was set by agreement with VASP.", "Without spin–orbit coupling, the gap in r²SCAN of a compound of Pb, Bi or Po can be far wider than the real one, as it is in PbTe and Bi₂Te₃.", "With spin–orbit coupling a gap in r²SCAN is usually too narrow, so it needn't be nearer the real one than the gap without."], "structure": {"cell": {"a": 7.087, "b": 4.086, "c": 7.086, "beta": 109.43}, "sites": [["Na", "1a", 0, 0, 0], ["Na", "1e", 0.5, 0.5, 0], ["Nd", "1f", 0, 0.5, 0.5], ["Bi", "1g", 0.5, 0, 0.5], ["S", "2m", 0.2468, 0, 0.7361], ["S", "2n", 0.255, 0.5, 0.2623]], "relaxed_in": "r²SCAN", "before_relaxation": {"source": "a calculated one from the Alexandria database", "space_group": "P2/m", "cell": {"a": 7.111, "b": 4.105, "c": 7.145, "beta": 109.34}, "sites": [["Na", "1a", 0, 0, 0], ["Na", "1e", 0.5, 0.5, 0], ["Nd", "1f", 0, 0.5, 0.5], ["Bi", "1g", 0.5, 0, 0.5], ["S", "2m", 0.2452, 0, 0.7339], ["S", "2n", 0.255, 0.5, 0.2639]]}}, "values": {"formation_energy_eV_per_atom": -1.48, "energy_above_hull_meV_per_atom": 0, "band_gap_eV": 2.3, "gap_is_direct": false, "least_direct_gap_eV": 2.52, "density_g_per_cm3": 4.53, "volume_Å3_per_atom": 24.19, "magnetic_order_without_4f_moments": "none", "formation_energy_with_spin_orbit_eV_per_atom": -1.435, "band_gap_with_spin_orbit_eV": 1.81, "least_direct_gap_with_spin_orbit_eV": 2.03, "dimensions_of_bonding": 3, "is_polar": false, "nearest_neighbours_Å": {"Bi–S": 2.83, "Nd–S": 2.84, "Na–S": 2.94}, "neighbours": {"Na1": "6 S (4 at 2.94 and 2 at 2.96 Å) [NaS₆ octahedron]", "Na2": "6 S at 2.94 Å [NaS₆ octahedron]", "Nd": "6 S (4 at 2.84 and 2 at 2.85 Å) [NdS₆ octahedron]", "Bi": "6 S (2 at 2.83 and 4 at 2.84 Å) [BiS₆ octahedron]", "S1": "1 Bi at 2.83 Å, 2 Nd at 2.84 Å and 3 Na (2 at 2.94 and 1 at 2.96 Å)", "S2": "2 Bi at 2.84 Å, 1 Nd at 2.85 Å and 3 Na at 2.94 Å"}, "lowest_mixture_of_other_formulas": [{"formula": "NaBiS2", "space_group": "R-3m", "share_of_atoms": 0.5, "formation_energy_eV_per_atom": -0.878, "structure_is_from": "the Materials Project"}, {"formula": "NaNdS2", "space_group": "R-3m", "share_of_atoms": 0.5, "formation_energy_eV_per_atom": -2.081, "structure_is_from": "the Materials Project"}], "energy_above_that_mixture_meV_per_atom": -1}, "notes_on_the_results": {"notes": ["Through its 6 S, Na1 shares edges with 6 Na, 4 Nd and 2 Bi, and corners with 6 Bi. Through its 6 S, Na2 shares edges with 6 Na, 2 Nd and 4 Bi, and corners with 6 Nd. Through its 6 S, Nd shares edges with 6 Na, 2 Nd and 4 Bi, and corners with 6 Na. Through its 6 S, Bi shares edges with 6 Na, 4 Nd and 2 Bi, and corners with 6 Na.", "Formation energies here have false steps from one lanthanide to the next. The energy above the hull mostly cancels these steps. These calculations overstate the lanthanides' contraction. In our r²SCAN tests against measured cells, insulators' volumes were typically 2% too large with Pr or Nd and 1 to 2% too small with Dy to Tm, against 0.5% too large with Y, La or Lu.", "No moments survive from a start with parallel spins.", "The band gap is indirect, from the zone-boundary point k = (0, 0.5, 0) to the zone-boundary point k = (0.5, 0, 0). The least direct gap lies at the zone-boundary point k = (0.5, 0, 0). Here k is in the reciprocal axes of the conventional cell.", "The earlier builds can't add it with PAW files that hold 4f electrons in the core. The two runs' gaps are 1.82 eV with the coupling and 2.31 eV without it, and the gap that is given adds that change to the ground state's own."]}, "run_times": {"relaxation_and_ground_state": ["The learned potential PET-OMat, first guess at the structure, which DFT may not use (8 atoms): 10 s on 4 vCPUs (AMD EPYC).", "Our DFT code, r²SCAN single point, 2 runs (8 atoms): 6 s (54 k-points, spin-polarised) and 11 s (224 k-points) on 4 vCPUs.", "Our DFT code, r²SCAN relaxation (8 atoms, 54 k-points, 6 steps): 8 s on 4 vCPUs (AMD EPYC).", "Our DFT code, r²SCAN single point with band energies, 3 runs (8 atoms, 54 k-points): from 5 s (bands at 22 k-points) to 14 s (bands at 115 k-points) on 4 vCPUs, summing to 26 s.", "Our DFT code, r²SCAN single point with band energies (8 atoms, 32 k-points, bands at 12 k-points): 29 s on 4 vCPUs (Intel Xeon).", "Our DFT code, r²SCAN+SOC single point with band energies (8 atoms, 32 k-points, bands at 12 k-points, with a search for the band edges over many further k-points): 42 s on 4 vCPUs (Intel Xeon).", "Together these used 8.8 vCPU-minutes."]}}